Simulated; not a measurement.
{"formula": "Ca6Ge2NF", "space_group": "Fm-3m", "property": "quasiparticle band gap", "method": {"name": "G₀W₀ from r²SCAN, without phonons or spin–orbit coupling, but for the values that name the coupling", "program": "dft", "known_error": "In our tests on 44 semiconductors without heavy atoms, none an oxide, G₀W₀ from r²SCAN missed the measured band gap by 0.15 eV on average, and was more often too wide."}, "notes": ["For the gap with spin–orbit coupling, each band edge is moved as the coupling moves it in r²SCAN.", "Excitons absorb light below this gap: in our calculations on halides by 0.1 eV in a network with a narrow gap, as in PbI₂, and by 0.5 to 2.3 eV where the gap is wide or the complexes are separate, as in NaCl, LiF and Cs₂TiBr₆.", "The DFT code gives the quasiparticle levels, and our own scripts extrapolate them in plane waves and k-points and interpolate them onto a denser mesh of k-points."], "values": {"band_gap_eV": 1.0, "gap_type": "direct", "valence_top_at": "Γ", "conduction_bottom_at": "Γ", "least_direct_gap_eV": 1.0, "numerical_error_eV": 0.07, "quasiparticle_weight_at_valence_top": 0.72, "quasiparticle_weight_at_conduction_bottom": 0.72, "gap_between_the_same_states_in_r²SCAN_eV": 0.44, "gap_between_the_same_states_with_bare_exchange_eV": 5.1, "band_gap_with_spin_orbit_eV": 0.95, "least_direct_gap_with_spin_orbit_eV": 0.95}, "structure": {"cell": {"a": 9.545}, "sites": [["Ca", "24e", 0.2424, 0, 0], ["Ge", "8c", 0.25, 0.25, 0.25], ["N", "4a", 0, 0, 0], ["F", "4b", 0.5, 0.5, 0.5]], "relaxed_in": "r²SCAN", "starting_structure": "a calculated one from the Alexandria database"}, "ground_state": {"method": "r²SCAN", "program": "dft", "energy_above_hull_meV_per_atom": 0, "band_gap_eV": 0.44, "magnetic_order": "none"}, "notes_on_the_results": {"notes": ["On 64 k-points, with the screening and the empty bands cut off at 100 eV, G₀W₀'s gap is an unconverged 0.95 eV. Extrapolating the mesh, from 27 and 64 points, changes that by +0.06 eV. Extrapolating the basis, by runs with harder PAW files and cutoffs of up to 260 eV on a coarser mesh, and by a remainder that is fitted to higher cutoffs in small cells, changes it by 0.00 eV. The numerical error is about ±0.07 eV, mostly from the basis."]}, "run_times": {"this_property": ["G₀W₀@r²SCAN quasiparticle energies with their ground state, 6 runs (10 atoms): from 9 s (4 k-points, 544 bands, 100 eV screening cutoff) to 2.1 min (4 k-points, 2,120 bands, 260 eV screening cutoff) on 4 vCPUs (Intel Xeon), summing to 5.4 min.", "r²SCAN single point with band energies (10 atoms, 5×5×5 k-mesh, bands at 3 k-points): 7 s on 4 vCPUs (Intel Xeon).", "r²SCAN+SOC single point with band energies (10 atoms, 4×4×4 k-mesh, with a search for the band edges over many further k-points): 4 s on 16 vCPUs (AMD EPYC).", "Together these used 23 vCPU-minutes."]}}